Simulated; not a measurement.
{"formula": "YbRu", "space_group": "Pm-3m", "property": "relaxed structure and formation energy", "method": {"name": "r²SCAN", "program": "our DFT code", "known_error": "On alloys and other crystals with few anions or none in our tests, it missed measured formation enthalpies by 0.05 eV per atom and volumes by 1.5% on average."}, "notes": ["A learned potential took the relaxation's first steps, and DFT finished it. No distortion of lower symmetry was looked for, except any that an order of spins or orbitals brings, so the crystal may be unstable against one.", "The values with spin–orbit coupling rest on a further run, with no atom moved and the spins started along c. All the others leave it out. In our tests on six compounds, our DFT code and VASP differed by 0.01 eV per atom on average in the coupling's effect on the formation energy.", "The hull is built from a list of measured and predicted phases of these elements, in the same method. Most of those were relaxed by a learned potential and then loosely by DFT, which in a few left the potential's cell as it was.", "In our tests the cohesive energies of 22 transition metals missed by 0.4 eV per atom on average, and a compound carries its elements' errors in proportion.", "The states at the Fermi level are averaged over about 0.1 eV.", "The formation energy is relative to fcc Yb and hcp Ru.", "Our list of phases has no other structure of this formula, so none was compared.", "r²SCAN binds trivalent Yb too weakly, by about 0.6 eV for each Yb atom beyond its usual error, and divalent YbCl₂ by 0.4, in our tests against measurement. It also puts Yb's filled 4f levels too high, which narrows the gap of a compound of divalent Yb or closes it.", "r²SCAN can give a metal moments that are too large, or that the real one lacks, and can choose the wrong order."], "structure": {"cell": {"a": 3.331}, "sites": [["Yb", "1a", 0, 0, 0], ["Ru", "1b", 0.5, 0.5, 0.5]], "relaxed_in": "r²SCAN", "before_relaxation": {"source": "a calculated one from the Materials Project", "space_group": "Pm-3m", "cell": {"a": 3.312}, "sites": [["Yb", "1a", 0, 0, 0], ["Ru", "1b", 0.5, 0.5, 0.5]]}}, "values": {"formation_energy_eV_per_atom": -0.042, "energy_above_hull_meV_per_atom": 140, "cohesive_energy_eV_per_atom": 4.2, "band_gap_eV": 0.0, "states_at_fermi_level_per_eV_per_atom": 1.53, "unenhanced_sommerfeld_coefficient_mJ_per_K2_per_mol_of_atoms": 3.61, "density_g_per_cm3": 12.32, "volume_Å3_per_atom": 18.48, "magnetic_order": "antiferromagnetic", "kind_of_order_is_decided_in_this_method": true, "net_moment_μB_per_formula_unit": 0.0, "formation_energy_with_spin_orbit_eV_per_atom": -0.104, "band_gap_with_spin_orbit_eV": 0.0, "states_at_fermi_level_with_spin_orbit_per_eV_per_atom": 1.64, "dimensions_of_bonding": 3, "is_polar": false, "nearest_neighbours_Å": {"Yb–Ru": 2.88}, "neighbours": {"Yb": "8 Ru at 2.88 Å and 6 Yb at 3.33 Å", "Ru": "8 Yb at 2.88 Å and 6 Ru at 3.33 Å"}, "lowest_mixture_of_other_formulas": [{"formula": "YbRu2", "space_group": "P6_3/mmc", "share_of_atoms": 0.6, "formation_energy_eV_per_atom": -0.192, "structure_is_from": "the Materials Project"}, {"formula": "Yb3Ru", "space_group": "Pnma", "share_of_atoms": 0.4, "formation_energy_eV_per_atom": -0.166, "structure_is_by_analogy": true}], "energy_above_that_mixture_meV_per_atom": 140}, "notes_on_the_results": {"notes": ["The relaxed crystal is itself among the listed phases, one from the Materials Project, and the Materials Project or the COD lists a sample in its space group."]}, "run_times": {"relaxation_and_ground_state": ["Our DFT code, r²SCAN single point, 7 runs: from 7 s (2 atoms, 2,048 k-points, light settings) to 4.3 min (4 atoms, 1,024 k-points, spin-polarised, light settings) on 4 vCPUs, summing to 13 min.", "Our DFT code, r²SCAN relaxation, 2 runs (2 atoms, spin-polarised): 1.8 min (2,000 k-points, 6 steps) and 2.5 min (5,488 k-points, 4 steps) on 4 vCPUs (AMD EPYC).", "Our DFT code, r²SCAN relaxation (4 atoms, 14×14×14 k-mesh, spin-polarised, 4 steps): 35 s on 16 vCPUs (AMD EPYC).", "Our DFT code, r²SCAN single point with band energies (4 atoms, 14×14×14 k-mesh, bands at 108 k-points, spin-polarised): 3.9 min on 4 vCPUs (Intel Xeon).", "Our DFT code, r²SCAN single point with density of states (4 atoms, 12×12×12 k-mesh, spin-polarised): 3.0 min on 4 vCPUs (Intel Xeon).", "Our DFT code, r²SCAN+SOC single point with density of states (4 atoms, 12×12×12 k-mesh): 4.7 min on 16 vCPUs (AMD EPYC).", "Together these used 3.0 vCPU-hours."]}}